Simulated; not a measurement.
{"formula": "Fe3Ir2", "space_group": "C2/m", "property": "magnetic moments under pressure", "method": {"name": "r²SCAN, from cells of slightly less and more volume with the shape and atoms relaxed, at 0 K", "program": "dft", "known_error": "In our tests of r²SCAN on three strongly magnetic metals, the net moment's fall with pressure was within 12% of the measured one in two of them, but three times too small in YFe₂, and in 29 crystals whose d ln m/d ln V was 1 or more, another meta-GGA found no magnetic order in half, and typically differed by a factor of two in the rest."}, "notes": ["The values leave out spin–orbit coupling.", "The remaining notes are on the crystal's structure and ground state.", "r²SCAN puts the magnetic metals Cr, Fe and Co too low in energy beside many of their compounds, so one that has been made can seem unstable, most of all where that element is among its competing phases.", "r²SCAN can give a metal moments that are too large, or that the real one lacks, and can choose the wrong order."], "structure": {"cell": {"a": 8.169, "b": 3.747, "c": 5.831, "beta": 133.19}, "sites": [["Fe", "2a", 0, 0, 0], ["Fe", "4i", 0.1964, 0, 0.599], ["Ir", "4i", 0.4088, 0, 0.205]], "relaxed_in": "r²SCAN", "starting_structure": "a calculated one from the Alexandria database"}, "values": {"log_moment_slope_with_log_volume": 0.79, "hydrostatic_bulk_modulus_GPa": 221}, "ground_state": {"method": "r²SCAN", "program": "dft", "energy_above_hull_meV_per_atom": 99, "magnetic_order": "antiferromagnetic"}, "notes_on_the_results": {"notes": ["With 2% less and more volume (steps of 0.02 in ln V), and the shape and atoms relaxed, in the same magnetic order, the pressure changes by +4.63 and −4.23 GPa, which is a bulk modulus of 221 GPa. Each 1% of volume changes a by 0.32%, b by 0.31% and c by 0.36%, and the angles too.", "The integral of the spin density's size, which is 1.96 μB per atom, changes by −1.63% when squeezed and by +1.54% when stretched, so d ln m/d ln V is 0.79."]}, "run_times": {"this_property": ["r²SCAN relaxation in a fixed cell, 9 runs (10 atoms, 648 k-points, spin-polarised): from 19 s (1 step) to 39 s (4 steps) on 16 vCPUs (AMD EPYC), summing to 4.0 min."]}}